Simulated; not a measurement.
{"formula": "Fe(TeO3)F", "space_group": "P2_1/c", "property": "lattice thermal conductivity", "of": {"temperature_K": 300}, "method": {"name": "the phonons' Boltzmann equation with three-phonon, four-phonon and isotope scattering but none by spins, and wave-like tunnelling between branches, on forces from r²SCAN+U", "program": "The DFT code, phono3py 4.13 and FourPhonon 1.3, with our own scripts for the force constants", "known_error": "In our test of r²SCAN near 300 K on 44 crystals that are bonded in three dimensions, it lay typically 13% above single crystals' measured values and 50% above polycrystals', and one in ten was off by a factor of 2. None of those was a metal or a magnet, or held hydrogen."}, "notes": ["The conductivity is a mean over directions, for the perfect lattice as it is at 0 K, whether or not that survives to this temperature.", "The force constants were fitted to the forces in 70 randomly displaced supercells, with Born charges found by perturbation theory with PBEsol+U, on the crystal as relaxed in that, with a U of 3.5 eV on Fe.", "The forces are those of the antiferromagnetic state that was calculated, at 0 K. Heat that the spins carry is left out, and so is their scattering of phonons. That scattering would lower the lattice's part, above all where the spins are disordered. In our test at 300 K, MnF₂, MnO and MnTe, and NiO and Fe₂O₃ with a U, came out at 0.7 to 1.4 times their measured conductivities, but Cr₂O₃ at 3.4 times.", "The strongest bonds set the cubic forces' share, which says little of a loosely held atom.", "The carriers' medians are weighted by the heat that each mode carries, and that of the free path needn't be the product of the other two. These medians follow whichever modes still carry the heat, so more scattering can raise them.", "Branches are counted from the lowest at each wavevector.", "The phonons' mesh has 243 wavevectors, and a listed mode's share of the heat is that of all its equivalent wavevectors together. The modes nearest Γ also stand for the longer waves that the mesh misses, so their shares, and those of the lowest frequencies, depend on the mesh.", "Tunnelling between branches is in the conductivity, and is left out of the shares of the heat and of the medians.", "The heat capacity and the diffusivity too are the vibrations' alone.", "Wavevectors q are in the reciprocal axes of the conventional cell.", "The values leave out spin–orbit coupling.", "The remaining notes are on the crystal's structure and ground state.", "In our tests on oxides, the gap in r²SCAN with a U missed measured ones by 0.5 eV on average, and was about as often too wide as too narrow.", "r²SCAN+U can choose the wrong magnetic order, or give one to a crystal that really has none."], "values": {"conductivity_W_per_m_K": 4.9, "conductivity_by_axis_W_per_m_K": {"a": 5.0, "b": 4.1, "c": 5.3}, "principal_conductivities_W_per_m_K": [4.1, 4.9, 5.5], "isotopically_pure_conductivity_W_per_m_K": 4.9, "conductivity_in_100_nm_grains_W_per_m_K": 3.2, "conductivity_by_axis_within_one_100_nm_grain_W_per_m_K": {"a": 3.4, "b": 2.8, "c": 3.4}, "frequency_below_which_heat_is_carried_in_100_nm_grains_cm-1": {"50%": 64, "90%": 223}, "percent_of_heat_by_the_lowest_three_branches_in_100_nm_grains": 51, "lattice_thermal_diffusivity_mm2_per_s": 2.0, "isochoric_heat_capacity_MJ_per_m3_K": 2.43, "heat_carriers": {"median_free_path_nm": 49, "median_speed_km_per_s": 2.4, "median_lifetime_ps": 16, "percent_of_heat_capacity_that_carries_half_the_heat": 0.67}, "frequency_below_which_heat_is_carried_cm-1": {"50%": 50, "90%": 175}, "percent_of_heat_by_frequency_cm-1": {"0 to 50": 50, "50 to 100": 33, "100 to 150": 5, "150 to 200": 4, "200 to 250": 3, "250 to 300": 2, "over 300": 4}, "percent_of_heat_by_branch": {"1": 24, "2": 26, "3": 15, "4": 5, "5": 10, "6": 2, "7 to 72": 19}, "modes_that_carry_the_most_heat": [{"branch": 2, "at": "q = (1/9, 0, 0)", "equivalent_wavevectors": 2, "frequency_cm-1": 22, "speed_km_per_s": 2.9, "lifetime_ps": 100, "percent_of_heat": 3.4}, {"branch": 3, "at": "q = (1/9, 0, 0)", "equivalent_wavevectors": 2, "frequency_cm-1": 33, "speed_km_per_s": 4.6, "lifetime_ps": 36, "percent_of_heat": 3.0}, {"branch": 2, "at": "q = (0, 1/9, 0)", "equivalent_wavevectors": 2, "frequency_cm-1": 22, "speed_km_per_s": 2.9, "lifetime_ps": 85, "percent_of_heat": 2.9}, {"branch": 1, "at": "q = (0, 0, 1/3)", "equivalent_wavevectors": 2, "frequency_cm-1": 26, "speed_km_per_s": 2.8, "lifetime_ps": 67, "percent_of_heat": 2.8}, {"branch": 3, "at": "q = (0, 1/9, 0)", "equivalent_wavevectors": 2, "frequency_cm-1": 30, "speed_km_per_s": 3.8, "lifetime_ps": 46, "percent_of_heat": 2.6}, {"branch": 2, "at": "q = (1/9, 1/9, 0)", "equivalent_wavevectors": 4, "frequency_cm-1": 30, "speed_km_per_s": 2.7, "lifetime_ps": 51, "percent_of_heat": 2.6}, {"branch": 2, "at": "q = (0, 0, 1/3)", "equivalent_wavevectors": 2, "frequency_cm-1": 28, "speed_km_per_s": 3.0, "lifetime_ps": 48, "percent_of_heat": 2.3}, {"branch": 1, "at": "q = (1/9, 1/9, 0)", "equivalent_wavevectors": 4, "frequency_cm-1": 24, "speed_km_per_s": 2.2, "lifetime_ps": 63, "percent_of_heat": 2.2}], "heat_capacity_weighted_anharmonic_linewidth_percent_of_frequency": 1.8, "cubic_forces_at_classical_thermal_displacements_percent_of_harmonic": 16, "four_phonon_percent_of_heat_carrying_phonons_scattering": 6, "tunnelling_percent_of_conductivity": 8}, "structure": {"cell": {"a": 5.114, "b": 5.103, "c": 12.835, "beta": 105.42}, "sites": [["Fe", "4e", 0.1102, 0.2458, 0.072], ["Te", "4e", 0.3219, 0.1921, 0.832], ["O", "4e", 0.0762, 0.0787, 0.7031], ["O", "4e", 0.1221, 0.0651, 0.929], ["O", "4e", 0.4565, 0.11, 0.1569], ["F", "4e", 0.2372, 0.5627, 0.0099]], "relaxed_in": "r²SCAN+U (U = 2.5 eV on Fe)", "starting_structure": "a measured one from the Crystallography Open Database"}, "ground_state": {"method": "r²SCAN+U", "program": "dft", "energy_above_hull_meV_per_atom": 0, "magnetic_order": "antiferromagnetic"}, "notes_on_the_results": {"notes": ["The direction of the lowest principal value lies along b.", "The conductivity would be 6% higher without four-phonon scattering, and unchanged in the relaxation-time approximation.", "Our own correction for the longest sound waves, which phono3py's mesh samples poorly, gives 16% of the conductivity.", "The grains' walls are taken to scatter every phonon. The conductivity in grains includes 0.37 W/(m K) of tunnelling, which was calculated again with the walls' scattering added to the modes' widths. The values by axis within one grain include tunnelling.", "Tunnelling isn't calculated again for the mean values without four-phonon scattering and with one isotope of each element, but is held at 0.37 W/(m K).", "By the fitted force constants, the lowest optical mode at Γ is 60 cm⁻¹, moving the atoms mostly along b, with 46% of its kinetic energy on Te, 28% on Fe and 16% on O; and the lowest mode of the waves that double the cell, at q = (0, 0, 1/2), is 38 cm⁻¹, moving the atoms mostly along b, with 52% of its kinetic energy on Te, 22% on Fe and 18% on O. Under 40 cm⁻¹ the fit can be off by tens of cm⁻¹, and can hide a weak instability. A mode can be low because its atoms are heavy, so these shares needn't show which atom is held most loosely.", "A separate calculation of its harmonic spectrum, by frozen waves, found no imaginary mode at its own wavevectors."]}, "run_times": {"this_property": ["Drawing of randomly displaced supercells: 2 s on 4 vCPUs (AMD EPYC).", "r²SCAN+U single point, 74 runs (spin-polarised): from 15 s (72 atoms, 3 k-points) to 95 s (120 atoms, 2×2×2 k-mesh) on 16 vCPUs (AMD EPYC), summing to 43 min.", "PBEsol+U single point (24 atoms, 32 k-points, spin-polarised): 67 s on 4 vCPUs (AMD EPYC).", "PBEsol+U single point (24 atoms, 120 k-points, spin-polarised): 34 s on 16 vCPUs (AMD EPYC).", "PBEsol+U relaxation (24 atoms, 32 k-points, spin-polarised, 7 steps): 27 s on 16 vCPUs (AMD EPYC).", "PBEsol+U single point with band energies, 2 runs (24 atoms, 120 k-points, spin-polarised): 51 s (bands at 32 k-points) and 58 s (bands at 89 k-points) on 16 vCPUs (AMD EPYC).", "PBEsol+U DFPT permittivity and Born charges with their ground state (24 atoms, 60 k-points, 240-point k-mesh for the field's response in a reduced basis, spin-polarised): 8.7 min on 16 vCPUs (AMD EPYC).", "phono3py and FourPhonon, phonon Boltzmann transport with three-phonon scattering and randomly sampled four-phonon processes, after a fit of force constants to given forces (24 atoms, 243 three-phonon q-points): 10 min on 16 vCPUs (AMD EPYC).", "Together these used 17 vCPU-hours."]}}